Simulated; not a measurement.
{"formula": "La2Ni4RhSb3", "space_group": "P-4m2", "property": "optical response and colour of a metal", "method": {"name": "r²SCAN", "program": "dft", "known_error": "In our tests on 21 metals, its reflectance near 633 nm missed the measured one by 4 percentage points in the median, but by 19 to 28 in copper, TiN and AuAl₂, and in an earlier test by 38 in VN."}, "notes": ["The spectrum is that of independent particles, without local fields or spin–orbit coupling. The free electrons' damping isn't calculated, but taken as 0.1 eV. The transitions between bands are smeared by 0.1 eV, and their lifetimes, which would smooth peaks and dips, are left out.", "A reflectance is a flat surface's at normal incidence, and the colour is that of its mirror reflection in daylight. They and ε are means over polarisations. The film is free-standing and has that mean ε, and the sunlight is AM1.5G. The sphere is far smaller than the wavelength, and a value for a range is a mean over photon energy. The dip is the lowest clear local minimum from 390 to 750 nm, and its place is only rough.", "r²SCAN misplaces the f levels of La, so the transitions from or to them are unreliable.", "The lowest plasmon is taken as the first energy at which ε₁ rises through zero with an ε₂ under 2, or under 5 if that zero is sharp. The strongest peak of energy loss can lie far higher. Over 8 eV ε₁ often grazes zero, so the plasmon can be many eV wide, and another zero could have counted. Its energy hasn't been tested against measurement."], "values": {"unscreened_plasma_energy_of_free_electrons_eV": 3.1, "least_unscreened_plasma_energy_over_polarisations_eV": 2.05, "polarisation_of_plasmon_and_onset": "across c", "lowest_plasmon_eV": 14.1, "interband_onset_eV": null, "reflectance_percent": {"450 nm": 43, "550 nm": 44, "633 nm": 46, "650 nm": 47}, "permittivity_at_633_nm": {"ε1": 1.2, "ε2": 14}, "dip_in_reflectance": {"wavelength_nm": 560, "reflectance_percent": 43}, "interband_ε2": {"0.5 eV": 46, "0.75 eV": 30, "1 eV": 30, "1.25 eV": 25, "1.5 eV": 20, "2 eV": 13, "3 eV": 11, "5 eV": 8.9}, "colour_CIELAB": {"L*": 73, "a*": -1, "b*": 1, "C*": 2}, "sunlight_absorbed_by_an_opaque_piece_percent": 47, "daylight_through_a_10_nm_film_percent": 31, "width_of_hyperbolic_range_eV": 0.0, "absorption_of_a_small_sphere_in_water_um2_per_um3": {"400 to 700 nm": 18, "700 to 1350 nm": 6.6}, "mean_interband_ε2_from_800_to_2500_nm": 29}, "structure": {"cell": {"a": 4.32, "c": 10.305}, "sites": [["La", "2g", 0, 0.5, 0.254], ["Ni", "1a", 0, 0, 0], ["Ni", "1b", 0.5, 0.5, 0], ["Ni", "2g", 0, 0.5, 0.6288], ["Rh", "1c", 0.5, 0.5, 0.5], ["Sb", "1d", 0, 0, 0.5], ["Sb", "2g", 0, 0.5, 0.8726]], "relaxed_in": "r²SCAN", "starting_structure": "a calculated one from the Alexandria database"}, "ground_state": {"method": "r²SCAN", "program": "dft", "energy_above_hull_meV_per_atom": 80, "magnetic_order": "none"}, "notes_on_the_results": {"notes": ["The free electrons' plasma energy is 3.10 eV (3.5 across c and 2.1 along c). The plasmon is given for light polarised across c, where the crystal conducts best. That polarisation's ε₁ first rises through zero at 1.54 eV, but with an ε₂ of 18 that is too damped to count as a plasmon. The lowest zero that is sharp, or has little loss, is the plasmon at 14.10 eV.", "For light polarised across c, the ε₂ of the transitions between bands is already over 1 at 0.3 eV, the lowest energy that is looked at, so no onset is given. A clear window, in which it stays under 1 just above the plasmon, is looked for only where the plasmon lies under 5 eV.", "At 633 nm, depending on the polarisation, it reflects 47% across c and 43% along c, a contrast of 4 points.", "The absorption of a small sphere of it in water has no strong, clear peak between 0.5 and 5 eV, but rises to 46 μm² per μm³ by 5 eV. The sphere's plasmon needs ε₁ near −3.5 and a small ε₂.", "From 0.79 eV to 1.28 eV, ε₁ is negative for one polarisation and positive for another, and that is the widest of several such stretches. But to count as hyperbolic it has to be larger in size than ε₂ in both, and no such range is 0.05 eV wide. Within that stretch it comes nearest at 1.09 eV, where ε is −5.0 + 29i across c and 5.5 + 33i along c."]}, "run_times": {"this_property": ["r²SCAN single point with independent-particle optics (10 atoms, 294 k-points, 147-point k-mesh for the optics, 186 bands, k·p interpolation between the k-points): 2.2 min on 4 vCPUs (AMD EPYC)."]}}